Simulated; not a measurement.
{"formula": "BiCuRuO5", "space_group": "C2/c", "property": "Mössbauer parameters", "of": {"nucleus": "99Ru"}, "method": {"name": "r²SCAN", "program": "dft", "known_error": "In our tests its isomer shifts missed 11 measured ones by 0.06 mm/s on average, of a range of 1.9."}, "notes": ["Those differ slightly, which adds to the error of any difference between the runs, and can by itself fail a check.", "The isomer shift is against Ru metal, from the density at the nucleus by a straight line that is fitted to the measured shifts of 11 sites. Four of those are complex ions, which we calculated in salts of our own choice. We haven't compared this nucleus's calculated couplings with measured ones.", "Spin–orbit coupling is left out, which can move the gradients at and beside Bi. In our tests it moved some heavy elements' by next to nothing, and Bi's in Bi₂Se₃ by over half.", "The remaining notes are on the crystal's structure and ground state.", "r²SCAN+U puts Cu's and Ag's filled d levels too high, so such a compound's gap is typically 0.8 to 1.5 eV too narrow, and can close."], "caution": "The crystal's structure or ground state is in some doubt; see the notes after the results.", "values": {"sites": {"Ru": {"isomer_shift_mm_per_s": 0.08, "quadrupole_coupling_mm_per_s": 0.4, "Vzz_1e21_V_per_m2": 5.16, "asymmetry": 0.2, "Vzz_axis": "at 82° to its shortest bond (to O)"}}}, "structure": {"cell": {"a": 6.931, "b": 9.397, "c": 7.292, "beta": 117.13}, "sites": [["Bi", "4e", 0, 0.0521, 0.25], ["Cu", "4e", 0, 0.4429, 0.25], ["Ru", "4c", 0.25, 0.25, 0], ["O", "4e", 0, 0.8223, 0.25], ["O", "8f", 0.0665, 0.2981, 0.0986], ["O", "8f", 0.2298, 0.0446, 0.081]], "relaxed_in": "r²SCAN+U (U = 3 eV on Cu)", "starting_structure": "a calculated one from the Alexandria database"}, "ground_state": {"method": "r²SCAN+U", "program": "dft", "energy_above_hull_meV_per_atom": 123, "magnetic_order": "none"}, "notes_on_the_results": {"notes": ["The parameters are for atoms at rest. Velocities are for the γ ray of 89.4 keV. They are calculated without the U, on the structure that r²SCAN+U gave. The coupling is eQVzz, for the excited level's tabulated quadrupole moment Q of +231 mb (Stone, IAEA, INDC(NDS)-0833, 2021).", "By Löwdin's projections, Ru's d orbitals hold 6.09 electrons, and dxy + dx²−y² − (dxz + dyz)/2 − dz² is −0.38, with z along the axis of Vzz. These counts move charge from anions to cations, so they compare only between sites with like neighbours, and to about 0.03 electron. A positive imbalance makes Vzz more positive, but uneven p orbitals, which aren't counted, often outweigh it.", "The remaining notes are on the crystal's structure and ground state.", "Started from a learned potential's guess instead, DFT relaxes the crystal into another form, with space group Cm and 12.16 Å³ per atom, which is 99 meV per atom lower, and which the energy above the hull doesn't count."]}, "run_times": {"this_property": ["r²SCAN single point (16 atoms, 45 k-points): 10 s on 4 vCPUs (AMD EPYC).", "r²SCAN single point (16 atoms, 175 k-points): 13 s on 16 vCPUs (AMD EPYC).", "r²SCAN single point with electric field gradients (16 atoms, 175 k-points): 10 s on 16 vCPUs (AMD EPYC).", "r²SCAN single point (16 atoms, 175 k-points): 13 s on 16 vCPUs (AMD EPYC).", "Together these used 10 vCPU-minutes."]}}